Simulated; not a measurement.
{"formula": "Tl2CdGeBr6", "space_group": "R3", "property": "electric field gradients and quadrupole couplings", "method": {"name": "r²SCAN+rVV10", "program": "dft", "known_error": "In our tests on 74 crystals, 83 quadrupole couplings of various elements lay typically 10% from the measured ones, and within 25% four times in five, though small ones can be far off."}, "notes": ["The gradients are for atoms at rest. Vzz is the tensor's principal value of largest size. A coupling is the size of eQVzz/h, for the isotope's tabulated quadrupole moment Q (Stone, IAEA, INDC(NDS)-0833, 2021). A site's number counts its element's sites in the structure's order.", "Spin–orbit coupling is left out, which can move the gradients at and beside Tl. In our tests it moved some heavy elements' by next to nothing, and Bi's in Bi₂Se₃ by over half.", "We haven't compared a gradient at Tl1 and Tl2 with measurement, so the known error doesn't cover it.", "The remaining notes are on the crystal's structure and ground state.", "Without spin–orbit coupling, the gap in r²SCAN+rVV10 of a halide of Tl or Pb is typically about 10% too narrow."], "structure": {"cell": {"a": 7.702, "c": 18.269}, "sites": [["Tl", "3a", 0, 0, 0], ["Tl", "3a", 0, 0, 0.4978], ["Cd", "3a", 0, 0, 0.7359], ["Ge", "3a", 0, 0, 0.236], ["Br", "9b", 0.0938, 0.3364, 0.8156], ["Br", "9b", 0.095, 0.7573, 0.3157]], "relaxed_in": "r²SCAN+rVV10", "starting_structure": "a calculated one from the Alexandria database"}, "values": {"sites": {"Tl1": {"Vzz_1e21_V_per_m2": 6.55, "asymmetry": 0.0}, "Tl2": {"Vzz_1e21_V_per_m2": 7.25, "asymmetry": 0.0}, "Cd": {"Vzz_1e21_V_per_m2": 1.23, "asymmetry": 0.0}, "Ge": {"Vzz_1e21_V_per_m2": 0.51, "asymmetry": 0.0, "isotope": "73Ge", "quadrupole_coupling_size_MHz": 2.41, "highest_NQR_line_MHz": 0.401}, "Br1": {"Vzz_1e21_V_per_m2": 23.6, "asymmetry": 0.13, "Vzz_axis": "towards a neighbouring Cd", "isotope": "79Br", "quadrupole_coupling_size_MHz": 176, "highest_NQR_line_MHz": 88.4}, "Br2": {"Vzz_1e21_V_per_m2": 24.0, "asymmetry": 0.13, "Vzz_axis": "towards a neighbouring Ge", "isotope": "79Br", "quadrupole_coupling_size_MHz": 179, "highest_NQR_line_MHz": 89.8}}}, "ground_state": {"method": "r²SCAN+rVV10", "program": "dft", "energy_above_hull_meV_per_atom": 53, "magnetic_order": "none"}, "notes_on_the_results": {"notes": ["By Löwdin's projections, Br1's p orbital along the axis of Vzz holds 1.70 electrons, and the two across it 1.87 each on average; Br2's p orbital along the axis of Vzz holds 1.69 electrons, and the two across it 1.87 each on average. These counts move charge from anions to cations, so they compare only between sites with like neighbours, and to about 0.03 electron. In our tests an imbalance of under 0.2 electron followed the gradient poorly."]}, "run_times": {"this_property": ["r²SCAN+rVV10 single point with electric field gradients (10 atoms, 5×5×5 k-mesh): 52 s on 4 vCPUs (Intel Xeon).", "r²SCAN+rVV10 single point (10 atoms, 5×5×5 k-mesh): 55 s on 4 vCPUs (Intel Xeon).", "Together these used 7.1 vCPU-minutes."]}}